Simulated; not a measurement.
{"formula": "MgHgTe2", "space_group": "I-42d", "property": "point defect", "of": {"defect": "Gd on Hg's site"}, "method": {"name": "HSE06 supercell at one k-point, with the atoms held where r²SCAN+rVV10 left them after a search in PBEsol, and corrected for its size, with the 4f electrons of Gd held in the core, as many as Gd³⁺ has", "program": "VASP 6.6.1, with our DFT code for the band gap and the permittivities, and pydefect 0.10.1 for the correction", "known_error": "This sort of defect wasn't checked systematically, but donors' levels deeper than 0.1 eV were 0.3 eV from measured ones on average, and anion vacancies' 0.5 eV; any level at which the 4f shell of Gd gains or loses an electron is missing, and so is any charge that needs one."}, "notes": ["Charges from +1 to −1 were calculated, in a supercell of 48 atoms whose images lie 12.1 Å apart. There, at one mean-value k-point, away from Γ, VASP relaxed eleven defect structures with PBEsol, and then, with r²SCAN+rVV10, the best at each charge that the defect held. A relaxation stops, often at its first step in the second functional, once it is predicted to gain under 4 meV more in the first or 8 meV in the second, and that gain is counted. One that runs out of steps may have up to 50 meV left. The size correction (after Kumagai and Oba) uses a static permittivity of 12.3 to 13.8 by axis.", "Only the nearest neighbours are listed, so longer bonds may be left out.", "A shallow level's depth isn't the hybrid's own, since the model takes its mass and permittivity from the study in r²SCAN.", "The remaining notes are on the crystal's structure and ground state.", "The gap in r²SCAN+rVV10 is typically 20 to 30% too narrow, by our tests.", "With spin–orbit coupling a gap in r²SCAN+rVV10 is usually too narrow, so it needn't be nearer the real one than the gap without."], "caution": "Some of these results are doubtful; see the notes after them.", "structure": {"cell": {"a": 6.464, "c": 13.029}, "sites": [["Mg", "4a", 0, 0, 0], ["Hg", "4b", 0, 0, 0.5], ["Te", "8d", 0.2431, 0.25, 0.125]], "relaxed_in": "r²SCAN+rVV10", "starting_structure": "a calculated one from the Alexandria database"}, "values": {"host_band_gap_eV": 1.63, "stable_charges": [1, 0], "transition_levels": [{"charges": "+1/0", "above_valence_band_eV": 1.62, "below_conduction_band_eV": 0.01, "kind": "shallow donor"}]}, "ground_state": {"method": "r²SCAN+rVV10", "program": "our DFT code", "energy_above_hull_meV_per_atom": 15, "magnetic_order": "none"}, "notes_on_the_results": {"notes": ["VASP then ran HSE06 on three of the defect's structures and on the perfect cell, with the atoms held. Those are the states that were stable in r²SCAN or might become so, and the hybrid hasn't tested any other charge. The valence-band top is the perfect cell's highest level, moved by r²SCAN's step from its k-point to the true top, and the gap of 1.6 eV is HSE06's by our DFT code. These values leave out spin–orbit coupling, which narrows the ground state's gap by 0.24 eV.", "As the Fermi level rises through the gap, the defect's charge goes from +1 to 0. (+1/0) is shallow: no deeper state of its electron was found, and a hydrogen-like model with a calculated band mass of 0.14 free-electron masses binds it by roughly 0.012 eV. No negative state was found to be stable in the gap (though the crossing (+1/−1) lies only 0.16 eV inside the conduction band).", "Counting from the valence-band top, the study from r²SCAN+rVV10's energies, in the same gap, has (+1/−1) at 1.60 eV.", "At a charge of +1, it has 4 Te at 2.96 Å, where Hg had 4 Te at 2.83 Å.", "The 4f electrons of Gd are held in the core, so any band edge, level or trapping that they would bring is left out. At a charge of −1 the extra electrons spread widely from each of the search's usual starting structures that settled in PBEsol, whose conduction band lies too low. So four distorted starting structures were relaxed again at a k-point where that band lies 0.15 eV higher. The lowest structure that kept those electrons localised was relaxed in r²SCAN+rVV10 at the usual k-point, and kept them there too.", "Another form of this crystal is 3 meV per atom lower, so this one may be unstable to a distortion that this supercell can't hold."]}, "run_times": {"this_property": ["Our DFT code, r²SCAN single point, 2 runs (8 atoms): 9 s (32 k-points) and 13 s (147 k-points) on 4 vCPUs (AMD EPYC).", "Our DFT code, r²SCAN single point with band energies, 3 runs (8 atoms): from 9 s (32 k-points, bands at 3 k-points) to 14 s (75 k-points, bands at 4 k-points) on 4 vCPUs (AMD EPYC), summing to 36 s.", "Our DFT code, HSE06 single point (8 atoms, 75 k-points): 50 s on 16 vCPUs (AMD EPYC).", "Our DFT code, r²SCAN DFPT Γ-point phonons, permittivity and Born charges with their ground state (8 atoms, 75 k-points, further k-points of its own for the field's response): 32 s on 16 vCPUs (AMD EPYC).", "pydefect, finite-size charge corrections, 16 runs: 2 to 3 s each on 4 vCPUs, summing to 38 s.", "Its runs, timed or not, include those on the perfect crystal, and the semilocal search for the defect's structures."]}}